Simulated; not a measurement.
{"formula": "CuNbO3", "space_group": "C2/m", "property": "point defect", "of": {"defect": "Ti on Nb's site", "site": ["Nb", "4h", 0, 0.2015, 0.5]}, "method": {"name": "r²SCAN supercell at one k-point, searched from several starting structures in PBEsol, relaxed in VASP, given its energies by single points in our DFT code, corrected for its size, and set against HSE06's band edges", "program": "VASP 6.6.1 for the supercells' structures, with our DFT code for their energies, our DFT code for the band edges and the permittivity, and pydefect 0.10.1 for the correction", "known_error": "Twenty-four acceptors' levels were 0.26 eV from measured ones on average, and mostly too deep, and localised holes were up to 0.8 eV too deep; formation energies were 0.5 eV off for Schottky and Frenkel pairs, nearly all in halides, and a like calculation of neutral oxygen vacancies was 0.8 eV off. All those tests but the oxygen vacancies' had VASP's energies for the supercells, and not our DFT code's. The cells weren't relaxed again in our DFT code, which would usually change the energies only slightly."}, "notes": ["Charges from +1 to −1 were calculated, in a supercell of 80 atoms whose images lie 10.9 Å apart. There, at one mean-value k-point, away from Γ, VASP relaxed nine defect structures with PBEsol, and then, with r²SCAN, the best at each charge that the defect held. A relaxation stops, often at its first step in the second functional, once it is predicted to gain under 4 meV more in the first or 8 meV in the second, and that gain is counted. One that runs out of steps may have up to 50 meV left. The size correction (after Kumagai and Oba) uses a static permittivity of 10 to 26 by axis. Of two sites it is on the one that is lowest at a charge of −1, by 0.11 eV in PBEsol. Its other charges were started only there, and on another site its levels may differ.", "Where Ti has a partly filled d or f shell, its levels are less sure, since r²SCAN misplaces such a shell.", "Only the nearest neighbours are listed, so longer bonds may be left out.", "The remaining notes are on the crystal's structure and ground state.", "r²SCAN binds monovalent Cu in oxides too weakly against divalent Cu and the metal, by about 0.1 eV for each Cu atom in our test against measurement. So it makes Cu₂O unstable against CuO and Cu, though the real one is stable.", "r²SCAN puts Cu's and Ag's filled d levels too high, so such a compound's gap is typically 0.8 to 1.5 eV too narrow, and can close."], "caution": "Some of these results are doubtful; see the notes after them.", "structure": {"cell": {"a": 9.545, "b": 8.549, "c": 6.746, "beta": 90.47}, "sites": [["Cu", "4g", 0, 0.1536, 0], ["Cu", "4i", 0.2184, 0, 0.2057], ["Nb", "4h", 0, 0.2015, 0.5], ["Nb", "4i", 0.2519, 0, 0.7297], ["O", "4i", 0.1287, 0, 0.4435], ["O", "4i", 0.3161, 0, 0.9803], ["O", "8j", 0.0956, 0.1636, 0.761], ["O", "8j", 0.131, 0.3381, 0.3913]], "relaxed_in": "r²SCAN", "starting_structure": "a measured one from the Crystallography Open Database"}, "values": {"host_band_gap_eV": 2.21, "stable_charges": [0, -1], "further_charges_may_be_stable": true, "transition_levels": [{"charges": "0/-1", "above_valence_band_eV": 0.49, "below_conduction_band_eV": 1.72, "kind": "hole localised at the defect"}], "formation_energy_with_fermi_level_at_valence_band_top_eV": {"0": 0.61, "-1": 1.1}, "formation_energy_with_fermi_level_in_mid_gap_eV": 0.0, "growth_for_these_energies": {"favours_the_defect": "most", "chemical_potentials_from_elements_at_0_K_eV": {"Ti": -6.9, "Nb": -6.26}, "in_equilibrium_with": ["the phases into which the crystal would decompose, in its place", "solid CuO from the Materials Project", "solid TiO₂ from the Materials Project"]}, "unpaired_electrons": {"0": 1, "-1": 0}}, "ground_state": {"method": "r²SCAN", "program": "our DFT code", "energy_above_hull_meV_per_atom": 32, "magnetic_order": "none"}, "notes_on_the_results": {"notes": ["Aligned by the mean electrostatic potential, HSE06's valence-band top lies 0.71 eV below r²SCAN's, and its conduction-band bottom 0.26 eV above r²SCAN's, whose gap is 1.24 eV with the supercell's settings. Unless it is said below, a deep level stays put while those edges move, so its depth changes by that edge's shift.", "The formation energies and levels are from single points in our DFT code with r²SCAN, at the same k-point, on the structures that VASP relaxed: the perfect cell's and the defect's at charges of +1 and −1, and also as the trapped hole distorts it. The elements' energies are our DFT code's too, as the chemical potentials are. The structures, the spins, the orbitals that decide which states count and the relaxation that follows a capture are VASP's. So are r²SCAN's own gap and band edges above, and the energy by which the perfect crystal traps a carrier, which therefore compares only roughly with the energies here.", "At the level (0/−1) the hole is localised on and around one Cu (one with 2 O neighbours). Its energy is taken from the orbital that it empties, in the distorted cell with that orbital filled, since r²SCAN would spread it out, and moves with the valence-band top from r²SCAN to HSE06. In our tests holes that spread this far over their neighbours came out 0.2 to 0.3 eV too deep in a cell of the usual size. It isn't known whether the defect can turn positive, since no starting structure put a second hole into the first one's distortion.", "At a charge of −1, it has 6 O at 1.85 to 2.09 Å, where Nb had 6 O at 1.87 to 2.15 Å. At a charge of 0 the defect has the localised hole. 31% of its orbital is on one Cu, with 53% in all on three more Cu nearby. The first Cu's 2 bonds to O, of 1.85 Å, shorten by 0.01 Å. Farther out, one O at 3.43 Å moves most, by 0.13 Å.", "These energies put the crystal 32 meV per atom above its competing phases of other formulas, so it is taken as level with them, which narrows the chemical potentials' range or fixes them.", "The following capture's numbers are only for information, and aren't settled, since the carrier is loosely trapped, and in GaN such a one's emission came out 0.8 eV too low. At a charge of 0 the defect can capture an electron from the conduction-band bottom, which frees 1.72 eV. The atoms then move, by 2.0 amu^½ Å in mass-weighted distance, and give 0.33 eV to phonons, so the emission peaks at 1.39 eV. Of that relaxation, 0.20 eV is the correction for the cell's size, mostly for the ions' polarisation beyond it. The motion and its forces are only those within the cell. By the forces that set off that motion, the phonons' mean energy is 68 meV, and so the Huang–Rhys factor is 4.8. That makes the band 0.35 eV wide at half its height in the cold, and 0.38 eV at 300 K. The two states' parabolas cross 1.5 eV up, which is the classical barrier to capture without light. Any error in HSE06's gap passes into these energies.", "By this method a hole also traps itself in the perfect crystal, by perhaps 0.29 eV, so no more than the rest of its depth binds it to the defect.", "With the Fermi level at the valence-band top, the formation energy is 3.51 eV at a charge of +1. By these runs that charge is never stable, and in a larger cell the defect may not keep it.", "O₂ is taken as no richer than at 1000 K and 1 bar, and all else is at 0 K. With the Fermi level less than 1.11 eV below the conduction-band bottom its energy is below zero, so it would form until it had pushed the Fermi level back."]}, "run_times": {"this_property": ["Our DFT code, r²SCAN single point, 5 runs: from 9 s (20 atoms, 36 k-points) to 2.5 min (80 atoms, 1 k-point, charged cell) on 4 vCPUs, summing to 6.7 min.", "Our DFT code, HSE06 single point with band energies (20 atoms, 75 k-points, bands at 5 k-points): 4.6 min on 16 vCPUs (AMD EPYC).", "Our DFT code, r²SCAN single point with band energies, 2 runs (20 atoms, 72 k-points): 12 s (bands at 4 k-points) and 23 s (bands at 14 k-points) on 4 vCPUs.", "Our DFT code, r²SCAN DFPT Γ-point phonons, permittivity and Born charges with their ground state (20 atoms, 96 k-points, further k-points of its own for the field's response): 1.8 min on 16 vCPUs (AMD EPYC).", "pydefect, finite-size charge corrections, 16 runs: 2 to 4 s each on 4 vCPUs (AMD EPYC), summing to 49 s.", "Its runs, timed or not, include those on the perfect crystal, and any on an element, but not those behind its hull of competing phases."]}}